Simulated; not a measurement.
{"formula": "V3Ga2Al", "space_group": "Cmmm", "property": "electric field gradients and quadrupole couplings", "method": {"name": "r²SCAN", "program": "dft", "known_error": "In our tests on 74 crystals, none a known magnet or with a U, 83 quadrupole couplings lay typically 10% from the measured ones, but small ones can be far off, and in four salts with nearly degenerate d orbitals Fe's Mössbauer splittings were mostly 1.6 to 3 times too large."}, "notes": ["The gradients are for atoms at rest. Vzz is the tensor's principal value of largest size. A coupling is the size of eQVzz/h, for the isotope's tabulated quadrupole moment Q (Stone, IAEA, INDC(NDS)-0833, 2021). A site's number counts its element's sites in the structure's order.", "The gradients are those of the magnetic state, whose order, uneven filling of the orbitals or slight distortion can give a site a gradient or an asymmetry that the structure's symmetry forbids. Where it makes a site's atoms differ, the largest is given. An NQR line leaves out the hyperfine field of that order, which would split it.", "The remaining notes are on the crystal's structure and ground state.", "r²SCAN can give a metal moments that are too large, or that the real one lacks, and can choose the wrong order.", "r²SCAN's large moments on V made several metals' volumes over 5% too large in our tests."], "caution": "Some of these results are doubtful; see the notes after them.", "structure": {"cell": {"a": 3.843, "b": 11.618, "c": 3.885}, "sites": [["V", "2a", 0, 0, 0], ["V", "4i", 0, 0.3324, 0], ["Ga", "4j", 0, 0.1656, 0.5], ["Al", "2c", 0.5, 0, 0.5]], "relaxed_in": "r²SCAN", "starting_structure": "a calculated one from the Alexandria database"}, "values": {"sites": {"V1": {"Vzz_1e21_V_per_m2": 1.9, "asymmetry": 0.64, "isotope": "51V", "quadrupole_coupling_size_MHz": 2.39, "highest_NQR_line_MHz": 0.491}, "V2": {"Vzz_1e21_V_per_m2": 2.23, "asymmetry": 0.52, "isotope": "51V", "quadrupole_coupling_size_MHz": 2.8, "highest_NQR_line_MHz": 0.583}, "Ga": {"Vzz_1e21_V_per_m2": -6.16, "asymmetry": 0.08, "isotope": "69Ga", "quadrupole_coupling_size_MHz": 25.5, "highest_NQR_line_MHz": 12.8}, "Al": {"Vzz_1e21_V_per_m2": -2.21, "asymmetry": 0.12, "Vzz_axis": "along c", "isotope": "27Al", "quadrupole_coupling_size_MHz": 7.85, "highest_NQR_line_MHz": 2.35}}}, "ground_state": {"method": "r²SCAN", "program": "dft", "energy_above_hull_meV_per_atom": 9, "magnetic_order": "antiferromagnetic"}, "notes_on_the_results": {"notes": ["By Löwdin's projections, Al's p orbital along the axis of Vzz holds 0.95 electrons, and the two across it 0.74 each on average. These counts move charge from anions to cations, so they compare only between sites with like neighbours, and to about 0.03 electron. In our tests such counts followed large changes of a gradient, but not always those of about 10%.", "At V1, V2 and Ga, a coarser mesh of k-points may change the gradient by up to a quarter, or by 0.04 × 10²¹ V/m² where it is small."]}, "run_times": {"this_property": ["r²SCAN single point with electric field gradients, 2 runs (12 atoms, spin-polarised): 21 s (540 k-points) and 41 s (1,080 k-points) on 16 vCPUs (AMD EPYC).", "r²SCAN single point (12 atoms, 540 k-points, spin-polarised): 28 s on 16 vCPUs (AMD EPYC).", "Together these used 24 vCPU-minutes."]}}